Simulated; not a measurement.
{"formula": "Sr2Zn3Ga4Sn", "space_group": "P-4m2", "property": "Bader charges", "method": {"name": "r²SCAN, with Bader's analysis of the density", "program": "our DFT code", "known_error": "In our tests on over 100 crystals, our DFT code's and VASP's mean charges of an element differed by 0.01 e in the median, and by about 0.3 e at most, in perchlorates, where our DFT code's match a calculation with all the electrons."}, "notes": ["Sites are numbered by element in the order of the structure's list, and are given only where an element's atoms differ by 0.05 e or more.", "A Bader charge is not an oxidation state: in a salt it's usually smaller, and in an alloy it also counts how the atoms share the space.", "Our own script averages the atoms' charges, and gives any maximum of the density on a bond between two like atoms of a non-metal or metalloid to those atoms.", "Electrons between the atoms, as in an electride, count as an atom's unless the density has a maximum there.", "The values leave out spin–orbit coupling."], "values": {"mean_charges_e": {"Sr": 1.37, "Zn": -0.27, "Ga": -0.41, "Sn": -0.28}, "charges_of_unlike_sites_e": {"Zn1": -0.12, "Zn2": -0.35, "Ga1": -0.3, "Ga2": -0.31, "Ga3": -0.51}, "mean_basin_volumes_Å3": {"Sr": 19.4, "Zn": 19.3, "Ga": 22.2, "Sn": 26.9}}, "structure": {"cell": {"a": 4.342, "c": 11.256}, "sites": [["Sr", "2g", 0, 0.5, 0.2608], ["Zn", "1a", 0, 0, 0], ["Zn", "2g", 0, 0.5, 0.6279], ["Ga", "1c", 0.5, 0.5, 0.5], ["Ga", "1d", 0, 0, 0.5], ["Ga", "2g", 0, 0.5, 0.8511], ["Sn", "1b", 0.5, 0.5, 0]], "relaxed_in": "r²SCAN", "starting_structure": "a calculated one from the Alexandria database"}, "ground_state": {"method": "r²SCAN", "program": "our DFT code", "energy_above_hull_meV_per_atom": 47, "magnetic_order": "none"}, "run_times": {"this_property": ["Our DFT code, r²SCAN single point with Bader charges (10 atoms, 384 k-points): 35 s on 4 vCPUs (AMD EPYC)."]}}